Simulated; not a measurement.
{"material": "amorphous In₇₂Mg₂₈ oxide", "family": "amorphous oxide semiconductors", "design": {"base": "In", "second": "Mg", "second_percent": 28, "third": null, "third_percent": 0, "fourth": null, "fourth_percent": 0}, "nominal_atomic_percent": {"In": 30.51, "Mg": 11.86, "O": 57.63}, "method": "One cell of this glass, which learned potentials quenched from the melt and DFT then relaxed. One cell's values scatter about the glass's. Springs kept the hot anions from pairing. So fast a quench leaves more disorder than a real glass has, and the composition may really crystallise or unmix. VASP then calculated the cells in r²SCAN+rVV10 at one k-point, without spin. A learned potential proposes how the ions follow a strain or a field, and directions in which it slides are pinned. That can leave one cell's modulus a fifth too high. The moduli are Voigt's averages, an upper bound. Neighbours are counted within 1.32 times the cation's usual distance to its three nearest anions, and their means are over the cations. The mean bond length averages each kind of bond's median. The formation energy is from the elements' crystals and molecules, with no correction. The electrons' responses are plain r²SCAN's. The spectrum is of independent electrons on a finer mesh, with the empty bands raised by HSE06's shift. Tauc's line is fitted where α is 30,000 to 200,000 per cm, and no gap is given where it ends well below the cells' lowest transitions. The index is at 633 nm, from ε∞ in a finite field, with that spectrum's dispersion.", "check_against_measurements": {"summary": "Against measurements on dense films and bulk glasses of oxides and oxynitrides, this method's mean error, and its root-mean-square error in a change, were: density 1% low and 5% (45 cases); Young's modulus 18% low and 21% (29 cases); index 1% high and 3% (34 cases); dielectric constant κ 3% low and 37% (76 cases); Tauc gap 13% low and 23% (31 cases, and 1 with no value). Over amorphous materials of all sorts, they were 1% high and 2% for 50 bond lengths, and 1% high and 13% for 53 coordination numbers. No formation energy or thermal conductivity was compared.", "properties": {"density": {"bar": "met", "least_change_taken_as_resolved": "12%"}, "Young's modulus": {"bar": "missed, with an error in a change of 21% (23% among films), against a bar of 11% and 64% for predicting no change", "least_change_taken_as_resolved": "26%"}, "refractive index": {"bar": "missed, with an error in a change of 4.1% among films, against a bar of 3.5% and 19% for predicting no change", "least_change_taken_as_resolved": "7%"}, "dielectric constant κ": {"bar": "missed, with an error in a change of 37% (45% among films), against a bar of 15% and 90% for predicting no change", "least_change_taken_as_resolved": "57%"}, "mean bond length": {"bar": "missed, with an error in a change of 2.7% among films, against a bar of 2% and 22% for predicting no change", "least_change_taken_as_resolved": "4%"}, "mean coordination number": {"bar": "missed, with an error in a change of 13% (15% among films), against a bar of 10% and 69% for predicting no change", "least_change_taken_as_resolved": "17%"}}}, "atoms_in_the_cell": {"In": 30, "Mg": 11, "O": 56}, "density_g_per_cm3": 6.097, "youngs_modulus_gpa": 115.948, "mean_coordination": 5.463, "mean_bond_length_angstrom": 2.133, "formation_energy_ev_per_atom": -2.032, "bulk_modulus_gpa": 110.536, "shear_modulus_gpa": 43.748, "failures": [], "structure_from_the_learned_potential": {"cubic_cell_side_angstrom": 10.829, "positions_angstrom": {"In": [[3.371, 10.724, 4.47], [6.16, 10.601, 3.137], [7.963, 5.919, 5.492], [0.036, 7.368, 9.898], [10.343, 3.846, 4.635], [1.849, 0.077, 7.788], [2.125, 5.071, 9.447], [10.075, 10.197, 10.237], [8.993, 9.196, 2.582], [4.098, 1.839, 1.215], [2.656, 7.551, 0.88], [10.685, 6.137, 2.123], [4.896, 5.287, 6.642], [1.413, 2.055, 10.469], [7.14, 1.784, 10.321], [4.447, 3.064, 8.87], [10.328, 2.446, 7.649], [5.664, 8.736, 5.917], [5.667, 7.375, 2.833], [9.58, 9.04, 6.498], [2.562, 5.908, 3.827], [4.904, 4.932, 0.781], [4.908, 2.96, 4.224], [9.702, 3.975, 10.513], [9.458, 1.6, 2.109], [8.055, 7.068, 8.368], [5.032, 0.929, 6.952], [4.875, 7.778, 9.334], [2.523, 8.121, 7.133], [8.068, 1.459, 5.152]], "Mg": [[0.979, 8.554, 4.395], [1.328, 10.178, 1.694], [8.035, 6.484, 0.541], [7.683, 4.195, 2.52], [6.414, 9.51, 0.079], [3.93, 10.432, 10.012], [7.362, 3.369, 7.671], [2.391, 3.246, 6.267], [0.222, 0.451, 5.163], [0.468, 6.058, 6.668], [7.333, 10.317, 8.332]], "O": [[4.525, 0.987, 3.104], [5.562, 9.715, 8.971], [0.323, 0.791, 9.13], [9.458, 7.675, 1.267], [10.816, 2.653, 0.951], [4.536, 7.278, 7.247], [1.508, 10.399, 3.702], [6.858, 7.491, 10.068], [9.683, 8.736, 8.74], [4.812, 9.071, 3.907], [8.908, 5.167, 3.898], [2.541, 0.553, 0.618], [7.457, 8.738, 7.063], [4.302, 8.763, 0.385], [6.58, 5.771, 1.766], [3.893, 6.397, 2.268], [3.847, 6.146, 10.216], [7.004, 5.463, 7.316], [10.118, 1.879, 4.075], [5.512, 0.61, 0.339], [1.005, 8.917, 0.143], [4.455, 3.555, 2.255], [3.724, 4.6, 5.012], [8.697, 2.859, 9.099], [0.586, 3.619, 9.191], [3.22, 4.376, 7.78], [5.5, 3.256, 6.934], [2.702, 9.304, 8.815], [1.168, 6.03, 0.312], [9.864, 8.784, 4.39], [6.946, 2.988, 4.08], [9.264, 5.984, 9.688], [3.829, 9.9, 6.343], [1.15, 1.601, 6.543], [10.237, 10.594, 1.491], [9.484, 6.838, 6.626], [3.132, 3.322, 10.583], [1.798, 7.042, 5.469], [0.641, 4.197, 6.302], [3.65, 1.798, 5.493], [8.818, 3.159, 6.293], [6.896, 8.941, 1.998], [9.139, 4.988, 1.348], [9.363, 0.326, 6.426], [0.891, 4.812, 3.354], [6.311, 0.126, 5.418], [1.311, 6.7, 8.305], [0.916, 9.516, 6.349], [6.701, 1.357, 8.173], [5.922, 3.643, 10.163], [1.442, 7.583, 2.713], [6.218, 6.888, 4.854], [7.891, 2.601, 1.256], [8.032, 10.612, 10.21], [3.588, 1.172, 8.578], [8.139, 0.25, 3.274]]}}, "structure_relaxed_by_dft": {"cubic_cell_side_angstrom": 10.786, "positions_angstrom": {"In": [[3.473, 10.68, 4.416], [6.119, 10.739, 2.511], [7.955, 5.837, 5.425], [0.079, 7.331, 9.881], [10.33, 3.733, 4.621], [1.741, 0.008, 7.79], [2.167, 5.032, 9.407], [9.972, 10.177, 10.202], [8.93, 9.129, 2.618], [4.034, 1.999, 1.326], [2.61, 7.512, 0.914], [10.569, 5.955, 2.142], [4.854, 5.304, 6.604], [1.461, 2.052, 10.378], [7.116, 1.875, 10.324], [4.568, 3.006, 8.808], [10.233, 2.322, 7.597], [5.782, 8.739, 5.795], [5.674, 7.477, 2.722], [9.564, 9.01, 6.541], [2.526, 5.751, 3.771], [4.865, 4.99, 0.817], [4.97, 2.944, 4.447], [9.737, 4.005, 10.357], [9.378, 1.575, 2.132], [8.023, 7.051, 8.306], [4.793, 0.573, 7.212], [4.775, 7.846, 9.261], [2.543, 8.029, 7.063], [7.97, 1.404, 5.153]], "Mg": [[1.006, 8.454, 4.362], [1.296, 10.196, 1.689], [7.979, 6.466, 0.509], [7.584, 4.164, 2.503], [6.527, 9.472, 10.606], [3.824, 10.42, 10.129], [7.325, 3.44, 7.581], [2.386, 3.148, 6.287], [0.26, 0.287, 5.03], [0.479, 5.986, 6.637], [7.382, 10.585, 7.948]], "O": [[4.57, 1.141, 3.184], [5.497, 9.843, 8.821], [0.307, 0.765, 9.122], [9.417, 7.574, 1.342], [10.67, 2.519, 0.819], [4.57, 7.253, 7.206], [1.613, 10.275, 3.659], [6.788, 7.513, 9.96], [9.717, 8.683, 8.742], [5.036, 9.245, 3.755], [8.977, 5.154, 3.827], [2.542, 0.62, 0.725], [7.484, 8.682, 7.056], [4.285, 8.763, 0.412], [6.565, 5.822, 1.763], [3.879, 6.454, 2.294], [3.795, 6.197, 10.195], [7.021, 5.476, 7.266], [10.058, 1.746, 4.091], [5.485, 0.617, 0.506], [1.052, 8.888, 0.186], [4.518, 3.67, 2.385], [3.625, 4.527, 5.038], [8.634, 2.859, 9.026], [0.628, 3.571, 9.087], [3.277, 4.286, 7.787], [5.559, 3.364, 6.659], [2.756, 9.224, 8.769], [1.119, 5.922, 0.306], [9.93, 9.135, 4.426], [6.994, 3.016, 4.1], [9.226, 5.993, 9.637], [3.813, 9.655, 6.209], [1.076, 1.496, 6.468], [10.13, 10.516, 1.495], [9.492, 6.818, 6.512], [3.167, 3.345, 10.587], [1.798, 6.945, 5.422], [0.67, 4.133, 6.269], [3.667, 1.657, 5.66], [8.791, 3.144, 6.236], [6.96, 8.932, 1.738], [9.015, 4.851, 1.262], [9.123, 0.356, 6.74], [0.918, 4.559, 3.236], [6.398, 0.106, 5.954], [1.332, 6.649, 8.266], [0.912, 9.428, 6.348], [6.313, 1.64, 8.361], [5.914, 3.753, 10.193], [1.346, 7.389, 2.737], [6.284, 6.927, 4.736], [7.66, 2.418, 1.437], [7.983, 10.686, 9.957], [3.36, 1.191, 8.719], [7.979, 0.194, 3.338]]}}, "run_times": ["melt and quench on the learned potential PET-MAD-S 1.6, 6 runs (97 to 99 atoms): 2,292 to 5,435 s each on 16 vCPUs (AMD EPYC, Intel Xeon).", "r²SCAN+rVV10 relaxation in VASP, 6 runs (97 to 99 atoms): 321 to 1,593 s each on 16 vCPUs (AMD EPYC, Intel Xeon).", "r²SCAN response to a field in VASP, 4 runs (97 to 99 atoms): 2,044 to 3,210 s each on 16 vCPUs (AMD EPYC, Intel Xeon).", "r²SCAN+rVV10 force constants in VASP, 4 runs (97 to 99 atoms): 679 to 1,370 s each on 16 vCPUs (AMD EPYC, Intel Xeon).", "r²SCAN+rVV10 elastic constants in VASP, 6 runs (97 to 99 atoms): 1,064 to 1,683 s each on 16 vCPUs (AMD EPYC, Intel Xeon).", "HSE06 levels in VASP, 4 runs (97 to 99 atoms): 185 to 347 s each on 16 vCPUs (AMD EPYC, Intel Xeon).", "r²SCAN optical spectrum in VASP, 4 runs (97 to 99 atoms): 965 to 1,731 s each on 16 vCPUs (AMD EPYC, Intel Xeon)."]}